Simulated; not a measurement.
{"formula": "Y4GeTe4", "space_group": "C2/m", "property": "point defect", "of": {"defect": "Ge vacancy"}, "method": {"name": "HSE06 supercell at one k-point, with the atoms held where r²SCAN+rVV10 left them after a search in PBEsol, and corrected for its size", "program": "VASP 6.6.1, with our DFT code for the band gap and the permittivities, and pydefect 0.10.1 for the correction", "known_error": "Seven anion vacancies' levels were 0.5 eV from measured ones on average; those tests had no host whose gap r²SCAN closes."}, "notes": ["Charges from +4 to +2 were calculated, in a supercell of 54 atoms whose images lie 11.3 Å apart. There, at one mean-value k-point, away from Γ, VASP relaxed six defect structures with PBEsol, and then, with r²SCAN+rVV10, the best at each charge that the defect held. A relaxation stops, often at its first step in the second functional, once it is predicted to gain under 4 meV more in the first or 8 meV in the second, and that gain is counted. One that runs out of steps may have up to 50 meV left. The size correction (after Kumagai and Oba) uses a static permittivity of 17 to 24 by axis, from our DFT code's perturbation theory with r²SCAN. That functional gives this crystal next to no gap, so the permittivity is a rough one, from a coarse k-mesh that avoids the points of high symmetry."], "caution": "Some of these results are doubtful; see the notes after them.", "structure": {"cell": {"a": 14.326, "b": 4.29, "c": 10.53, "beta": 120.02}, "sites": [["Y", "4i", 0.1922, 0, 0.2917], ["Y", "4i", 0.4102, 0, 0.0944], ["Ge", "2a", 0, 0, 0], ["Te", "4i", 0.1945, 0, 0.7979], ["Te", "4i", 0.3987, 0, 0.5952]], "relaxed_in": "r²SCAN+rVV10", "starting_structure": "a guess, made by putting other elements into another crystal's structure, and relaxing or resizing it with learned potentials"}, "values": {"host_band_gap_eV": 0.17, "stable_charges": null, "transition_levels": [{"charges": "+2/+1", "above_valence_band_eV": null, "below_conduction_band_eV": null}, {"charges": "+1/0", "above_valence_band_eV": null, "below_conduction_band_eV": null}]}, "ground_state": {"method": "r²SCAN+rVV10", "program": "our DFT code", "energy_above_hull_meV_per_atom": 0, "magnetic_order": "none"}, "notes_on_the_results": {"notes": ["VASP then ran HSE06 on two of the defect's structures and on the perfect cell, with the atoms held. Those are the states that were stable in r²SCAN or might become so, and the hybrid hasn't tested any other charge. The valence-band top is the perfect cell's highest level, moved by r²SCAN's step from its k-point to the true top, and the gap of 0.2 eV is HSE06's by our DFT code. Spin–orbit coupling is left out, and may narrow that gap by up to a few tenths of an eV.", "As the Fermi level rises through the gap, the defect's charge seems to go from +2 to +1, then 0. (+2/+1) isn't settled: at a charge of +1, not every starting structure settled in the search for a distortion that traps its electron. (+1/0) isn't settled: at a charge of +1, not every starting structure settled in the search for a distortion that traps its electron. It isn't known whether the defect can turn negative.", "Counting from the valence-band top, the study from r²SCAN+rVV10's energies, in the same gap, has (+2/+1) not settled; (+1/0) not settled. Not all of that study's levels are settled.", "At a charge of +2, its 6 nearest Y (at first 2.92 Å away) move about 0.15 Å outwards.", "The study in r²SCAN has these doubts, which the hybrid hasn't tested. With the Fermi level at the valence-band top, Te on Ge's site and a distant vacancy of Te together cost 1.0 eV less, so there this vacancy may turn into such a pair.", "In r²SCAN+rVV10 the crystal's bands meet or nearly do, so its step to the valence-band top is rough.", "The remaining notes are on the crystal's structure and ground state.", "The ground state's bands, in r²SCAN+rVV10, touch or overlap only slightly, and that functional can close a real gap."]}, "run_times": {"this_property": ["Our DFT code, r²SCAN single point (9 atoms, 36 k-points): 16 s on 4 vCPUs (Intel Xeon).", "Our DFT code, r²SCAN single point (9 atoms, 300 k-points): 16 s on 16 vCPUs (Intel Xeon).", "Our DFT code, r²SCAN single point with band energies, 2 runs (9 atoms, 180 k-points): 9 s (bands at 27 k-points) and 21 s (bands at 233 k-points) on 16 vCPUs.", "Our DFT code, r²SCAN single point with band energies (9 atoms, 81 k-points, bands at 4 k-points): 22 s on 4 vCPUs (Intel Xeon).", "Our DFT code, HSE06 single point with band energies, 2 runs (9 atoms, 81 k-points, bands at 5 k-points): 3.5 to 4.8 min each on 16 vCPUs.", "Our DFT code, r²SCAN DFPT permittivity and Born charges with their ground state (9 atoms, 30 k-points): 2.5 min on 16 vCPUs (Intel Xeon).", "Our DFT code, r²SCAN DFPT Γ-point phonons with their ground state (9 atoms, 30 k-points): 4.7 min on 16 vCPUs (AMD EPYC).", "pydefect, finite-size charge corrections, 11 runs: 2 to 3 s each on 4 vCPUs, summing to 23 s.", "Its runs, timed or not, include those on the perfect crystal, and the semilocal search for the defect's structures."]}}